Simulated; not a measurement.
{"formula": "Sc3Co2Ni", "space_group": "P4/mmm", "property": "plasma frequency and Fermi velocity", "method": {"name": "r²SCAN", "program": "The DFT code and BoltzTraP2 26.3.1", "known_error": "In our tests on 28 metals, its plasma frequencies missed the measured ones by 13% in the median and were mostly too high, most of all in the magnets Fe and FeSn, at 1.7 and 2.6 times the measured."}, "notes": ["BoltzTraP2 interpolated the bands from 216 irreducible k-points. The sums over the Fermi surface are at 300 K, without spin–orbit coupling. The plasma frequency is Drude's, unscreened. All electrons are taken to have one mean free path λ, which isn't calculated. Correlations that make electrons heavier are left out.", "These are the figures of the magnetic order that is given, and can change much with that order.", "The remaining notes are on the crystal's structure and ground state.", "r²SCAN can give a metal moments that are too large, or that the real one lacks, and can choose the wrong order."], "values": {"plasma_frequency_eV": 4.8, "rms_fermi_velocity_1e5_m_per_s": 6.19, "resistivity_times_mean_free_path_1e-16_ohm_m2": 13.6, "lowest_plasma_frequency_eV": 4.46, "highest_plasma_frequency_eV": 4.96, "resistivity_times_mean_free_path_along_best_axis_1e-16_ohm_m2": 12.5, "resistivity_times_mean_free_path_along_worst_axis_1e-16_ohm_m2": 16.5, "spin_polarisation_of_current_percent": 58}, "structure": {"cell": {"a": 3.153, "c": 9.383}, "sites": [["Sc", "1a", 0, 0, 0], ["Sc", "2g", 0, 0, 0.3309], ["Co", "2h", 0.5, 0.5, 0.1698], ["Ni", "1d", 0.5, 0.5, 0.5]], "relaxed_in": "r²SCAN", "starting_structure": "a calculated one from the Alexandria database"}, "ground_state": {"method": "r²SCAN", "program": "dft", "energy_above_hull_meV_per_atom": 0, "magnetic_order": "ferromagnetic"}, "notes_on_the_results": {"notes": ["The plasma frequency is 4.96 eV in the ab plane and 4.46 along c, with a root mean square of 4.80.", "The resistivity times λ is 12.5 × 10⁻¹⁶ Ω m² in the ab plane and 16.5 along c, with a harmonic mean of 13.6.", "The mean plasma frequency is 4.26 eV for the majority spin and 2.21 eV for the minority spin, which add in squares. In these sums the two spins have 0.26 and 0.10 states per eV and atom, with root-mean-square velocities of 6.50 and 5.33 × 10⁵ m/s. With one relaxation time, the current's spin polarisation is 58%, in favour of the majority spin."]}, "run_times": {"this_property": ["r²SCAN single point with band energies (6 atoms, 968 k-points, bands at 90 k-points, spin-polarised): 28 s on 4 vCPUs (AMD EPYC).", "r²SCAN single point with band energies, 2 runs (6 atoms, 968 k-points, spin-polarised): 11 s (bands at 216 k-points) and 14 s (bands at 320 k-points) on 16 vCPUs (AMD EPYC).", "BoltzTraP2, band interpolation and Boltzmann transport, 2 runs (6 atoms, 10 bands): 16 s (216 irreducible k-points) and 20 s (90 irreducible k-points) on 4 vCPUs (Intel Xeon).", "Together these used 11 vCPU-minutes."]}}